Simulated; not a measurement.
{"property": "hyperfine couplings of a paramagnetic defect, as ESR and ENDOR would see them", "host": "β-Si₃N₄", "formula": "Si3N4", "defect": "Au on a site of Si", "symbol": "Au_Si", "charge": -2, "spin_S": "1/2", "method": "Every coupling is calculated by DFT, and not measured, in the plane-wave PAW program VASP 6.6.1 (a patched build), with the tensors as in Szász, Hornos, Marsman and Gali (Phys. Rev. B 88, 075202). Each is under its method's name: the screened hybrid HSE06; DD-PBE0, an unscreened hybrid with a share of 1/ε∞ = 0.248 of exact exchange (with ε∞ from r²SCAN in our DFT code); the meta-GGA r²SCAN; or the GGA PBEsol. With less exact exchange a trapped carrier tends to spread further. The cell has 168 sites, on r²SCAN's lattice from our DFT code, with the Γ point alone, a cutoff of 400 eV and the PAW files Au, N and Si_GW. The starting structure and the spin came from an earlier search over sites, shapes and spins, in r²SCAN and HSE06 in our DFT code. HSE06 relaxed it at that spin, aiming at forces under 0.05 eV/Å. Each method was then made self-consistent at that one structure and spin, from HSE06's orbitals. The contact term includes VASP's perturbative term for the core's polarisation at Au and N, which VASP finds with a GGA's potential in every method. It leaves out the frozen core's polarisation at Si. No quadrupole coupling is given for Au, as the field gradient there depends too much on the PAW file or on spin–orbit coupling. The calculation is scalar-relativistic, with no spin–orbit coupling, and so has no g shift and no orbital term. It has no vibrations either. Nuclear spins, moments and abundances are from EasySpin's table, after Stone (IAEA INDC(NDS)-0658 and 0650).", "lab_check": "For transition-metal guests' own nuclei, the method missed its check against 28 measured couplings: HSE06's median error in a coupling's size was 39%, with 8 within 30%. DD-PBE0's was 39%, r²SCAN's 51% and PBEsol's 48%. Even the 16 d³ and d⁵ ions of V to Fe, which have little orbital moment, were all too small in size in HSE06, by 30 to 57%. The 5 d⁷ and d⁸ ions of Co, Ni and Cu, whose orbital term is left out, were all too large, by 15 to 216%. For nuclei other than transition-metal guests' own, the method passed its check against 73 measured couplings of 45 centres: HSE06's median error in a coupling's size was 7%, with 65 within 30%. DD-PBE0's was 7%, r²SCAN's 10% and PBEsol's 19%. HSE06's median error in 16 measured quadrupole couplings' sizes was 8%, and 58 of 71 centres had the point group of their source's model. Signs weren't checked, and many of the measured values were read from abstracts or from others' tables. Another 8 measured centres have no finished calculation.", "known_error": "In tests in HSE06 on a few centres, the largest coupling of the atom with the most spin changed by up to 7% in a cell twice as large (5 centres, in SiC, AlN, Si₃N₄ and HfO₂), by up to 3% with a higher cutoff and finer grids (9 centres), and by under 1% when relaxed further (10). In the first two of those tests, weaker couplings changed by up to 11% and 6%. All of those were at the Γ point. For five more centres in smaller cells of InGaZnO₄, In₂O₃ and ZnO, three of them at a mean-value point, the higher cutoff and finer grids changed none by over 4%. In narrower gaps the spin reaches further, and the errors are larger: for Se⁺ in Si, in PBEsol, 512 sites on a mesh changed the nearest Si's coupling by about 20%, and a weaker one by over a factor of two. Each PAW file was tested on a few small radicals or free ions, against all-electron X2C in PySCF in the same functional, with the coupling's operator by our own code. Each isotope below has VASP's error in a for the worst test with s-like spin, and for the worst with pure p or d spin, whose a comes from polarisation alone, where there was such a test. Those errors are percentages of the all-electron HSE06 value, and a positive one lies on the side away from zero. With p or d spin, much of r²SCAN's and PBEsol's difference from HSE06 in a is this error in the core's treatment, so b and the atoms' spins compare the functionals more fairly. The field gradients weren't tested in that way. Quadrupole couplings of B, Zn, Ga, Ge and In may be somewhat off. Searching 47 defects again, with three times the random moves, found a state that was over 0.1 eV lower at 5 of their 154 stable charges (3%), all in oxides.", "definitions": "Couplings are for H = S·A·I, with the state's whole spin S, and include the sign of the isotope's magnetic moment. The isotropic part a is the contact term. The axial part b is half of the dipolar principal value of largest size, so an axial tensor has a + 2b along its axis and a − b across it. At g = 2, 28.0 MHz splits a line by 1 mT. Vzz is the electric field gradient's principal value of largest size, and η is |Vxx − Vyy|/|Vzz|. In the methods other than HSE06, b and Vzz are from the principal values whose axes lie nearest to HSE06's. An atom's spin is the net spin, in electrons, of all the space that is nearer to it than to any other atom, so a vacancy's is shared among its neighbours. The parts by angular momentum are those within its PAW sphere, which misses much of a diffuse orbital and can take in some of a neighbour's. Places are in Å from the defect's middle. They and the axes are in the Cartesian frame of the primitive cell below. A small v is a vacancy.", "notes": ["Spin lies in the d shell of Au. Except in high-spin d⁵ and octahedral d³, the missing orbital term can change its couplings by up to a factor of three, or even their sign."], "structure_in_HSE06": {"in_words": "One Au lies on a 4-fold site of Si, with 4 N at 2.04 to 2.16 Å.", "atoms_as_element_x_y_z_spin": ["Au 0.00 0.00 0.00 0.48", "N 1.97 -0.51 0.15 0.08", "N -1.12 -0.30 -1.70 0.06", "N 0.28 2.07 0.12 0.26", "N -0.99 -0.38 1.88 0.02"]}, "spin_on_all_atoms_by_element": {"HSE06": {"Au": 0.48, "N": 0.48, "Si": 0.04}, "DD-PBE0": {"Au": 0.48, "N": 0.48, "Si": 0.04}, "r²SCAN": {"Au": 0.45, "N": 0.51, "Si": 0.04}, "PBEsol": {"Au": 0.42, "N": 0.52, "Si": 0.05}}, "isotopes": {"¹⁹⁷Au": {"I": "3/2", "γ/2π_MHz/T": 0.741, "Q_barn": 0.547, "natural_abundance_percent": 100.0, "tests_on_radicals": {"with pure d spin": {"all_electron_a_in_HSE06_MHz": -179, "VASP's_error_percent": {"HSE06": -9, "PBEsol": 14}}, "with s-like spin": {"all_electron_a_in_HSE06_MHz": 2786, "VASP's_error_percent": {"HSE06": 5, "r²SCAN": 8, "PBEsol": 12}}, "VASP's_error_in_b_in_HSE06_percent": 25}}, "¹⁴N": {"I": "1", "γ/2π_MHz/T": 3.078, "Q_barn": 0.02044, "natural_abundance_percent": 99.632, "tests_on_radicals": {"with s-like spin": {"all_electron_a_in_HSE06_MHz": 127, "VASP's_error_percent": {"HSE06": 2, "r²SCAN": 13, "PBEsol": 5}}, "with pure p spin": {"all_electron_a_in_HSE06_MHz": 26.2, "VASP's_error_percent": {"HSE06": 6, "r²SCAN": 67, "PBEsol": 22}}, "VASP's_error_in_b_in_HSE06_percent": 3}}, "²⁹Si": {"I": "1/2", "γ/2π_MHz/T": -8.465, "natural_abundance_percent": 4.6832, "tests_on_radicals": {"with s-like spin": {"all_electron_a_in_HSE06_MHz": -416, "VASP's_error_percent": {"HSE06": 1, "r²SCAN": -5, "PBEsol": 2}}, "with pure p spin": {"all_electron_a_in_HSE06_MHz": -145, "VASP's_error_percent": {"HSE06": 3, "r²SCAN": -15, "PBEsol": 8}}, "VASP's_error_in_b_in_HSE06_percent": -1}}}, "about_the_shells": "No symmetry was imposed on the runs. The approximate point group has those of the crystal's operations that keep the nearby atoms within 0.07 Å (0.2 Å in a flexible network, if its bonds match), and the main spins and their couplings within 15%, in HSE06 or on a mesh if one was run. Spins and tensors are averaged over it, since the supercell and its k-point often have less symmetry than the defect. Where they split like nuclei by more than that, the group found is too low. A shell is the nuclei of one element that lie about as far from the defect's middle and whose principal values match within about 5% of the largest, by symmetry or by chance. Its values are their mean, and its place, neighbours and axis are those of one of them. Only the defect's own atoms, those with the most spin and the most strongly coupled are given, and none that lies nearly as close to the defect's image in the next cell. The values are for one frozen structure, whose spin can be gathered on fewer atoms than ESR finds. A real centre that hops or tunnels between like distortions shows their average, and one on another of the host's sites may differ.", "approximate_point_group": "C1", "shells": [{"nucleus": "¹⁹⁷Au", "count": 1, "role": "the defect's own and the one with the most spin in HSE06", "place_Å": "0.00 0.00 0.00", "neighbours": "4 N at 2.04 to 2.16 Å", "spin_on_each_atom": {"HSE06": 0.481, "DD-PBE0": 0.483, "r²SCAN": 0.454, "PBEsol": 0.423}, "spin_in_its_sphere_in_HSE06": {"p": 0.04, "d": 0.396}, "isotropic_a_MHz": {"r²SCAN": -31.4}, "core's_part_of_a_in_HSE06_MHz": -68.0, "axial_b_MHz": {"HSE06": 23.5, "DD-PBE0": 23.5, "r²SCAN": 22.2, "PBEsol": 20.8}, "principal_values_in_HSE06_MHz": [-96.8, -59.3, -7.57], "axis_of_b_in_HSE06": "0.00 1.00 0.06"}, {"nucleus": "¹⁴N", "count": 1, "place_Å": "0.28 2.07 0.12", "from_the_nearest_atom_with_the_most_spin_Å": 2.09, "neighbours": "2 Si at 1.66 to 1.67 Å and 1 Au at 2.09 Å", "spin_on_each_atom": {"HSE06": 0.257, "DD-PBE0": 0.256, "r²SCAN": 0.258, "PBEsol": 0.243}, "spin_in_its_sphere_in_HSE06": {"s": 0.021, "p": 0.176}, "isotropic_a_MHz": {"HSE06": 52.7, "DD-PBE0": 52.6, "r²SCAN": 55.9, "PBEsol": 42.8}, "core's_part_of_a_in_HSE06_MHz": -12.4, "axial_b_MHz": {"HSE06": 13.0, "DD-PBE0": 13.0, "r²SCAN": 13.1, "PBEsol": 11.9}, "principal_values_in_HSE06_MHz": [78.6, 40.0, 39.4], "axis_of_b_in_HSE06": "0.10 0.99 0.08", "quadrupole_coupling_eQVzz/h_MHz": {"HSE06": -3.0, "DD-PBE0": -3.0, "r²SCAN": -2.97, "PBEsol": -2.8}, "η_in_HSE06": 0.71}, {"nucleus": "¹⁴N", "count": 1, "place_Å": "1.97 -0.51 0.15", "from_the_nearest_atom_with_the_most_spin_Å": 2.04, "neighbours": "2 Si at 1.65 Å and 1 Au at 2.04 Å", "spin_on_each_atom": {"HSE06": 0.085, "DD-PBE0": 0.085, "r²SCAN": 0.088, "PBEsol": 0.09}, "spin_in_its_sphere_in_HSE06": {"s": 0.006, "p": 0.051}, "isotropic_a_MHz": {"HSE06": 16.2, "DD-PBE0": 16.2, "r²SCAN": 16.5, "PBEsol": 13.1}, "core's_part_of_a_in_HSE06_MHz": -3.66, "axial_b_MHz": {"HSE06": 4.15, "DD-PBE0": 4.14, "r²SCAN": 4.21, "PBEsol": 4.17}, "principal_values_in_HSE06_MHz": [24.5, 12.2, 11.9], "axis_of_b_in_HSE06": "-0.67 0.74 0.06", "quadrupole_coupling_eQVzz/h_MHz": {"HSE06": -2.11, "DD-PBE0": -2.11, "r²SCAN": -2.08, "PBEsol": -2.04}, "η_in_HSE06": 0.36}, {"nucleus": "²⁹Si", "count": 1, "place_Å": "1.86 2.56 0.13", "from_the_nearest_atom_with_the_most_spin_Å": 3.17, "neighbours": "4 N at 1.66 to 1.75 Å", "spin_on_each_atom": {"HSE06": 0.004, "DD-PBE0": 0.004, "r²SCAN": 0.003, "PBEsol": 0.005}, "spin_in_its_sphere_in_HSE06": {"s": -0.001, "d": 0.004}, "isotropic_a_MHz": {"HSE06": 12.5, "DD-PBE0": 12.5, "r²SCAN": 13.4, "PBEsol": 9.42}, "axial_b_MHz": {"HSE06": -1.19, "DD-PBE0": -1.19, "r²SCAN": -1.21, "PBEsol": -1.22}, "principal_values_in_HSE06_MHz": [14.1, 13.3, 10.1], "axis_of_b_in_HSE06": "0.90 -0.43 -0.08"}, {"nucleus": "¹⁴N", "count": 1, "place_Å": "-1.12 -0.30 -1.70", "from_the_nearest_atom_with_the_most_spin_Å": 2.06, "neighbours": "2 Si at 1.65 Å and 1 Au at 2.06 Å", "spin_on_each_atom": {"HSE06": 0.061, "DD-PBE0": 0.061, "r²SCAN": 0.067, "PBEsol": 0.075}, "spin_in_its_sphere_in_HSE06": {"s": 0.002, "p": 0.04}, "isotropic_a_MHz": {"HSE06": 4.96, "DD-PBE0": 4.92, "r²SCAN": 6.25, "PBEsol": 3.91}, "core's_part_of_a_in_HSE06_MHz": -3.02, "axial_b_MHz": {"HSE06": 3.51, "DD-PBE0": 3.5, "r²SCAN": 3.82, "PBEsol": 3.83}, "principal_values_in_HSE06_MHz": [12.0, 1.63, 1.27], "axis_of_b_in_HSE06": "-0.15 0.86 0.49", "quadrupole_coupling_eQVzz/h_MHz": {"HSE06": -1.27, "DD-PBE0": -1.27, "r²SCAN": -1.2, "PBEsol": -1.07}, "η_in_HSE06": 0.5}, {"nucleus": "¹⁴N", "count": 1, "place_Å": "1.73 4.31 0.13", "from_the_nearest_atom_with_the_most_spin_Å": 4.65, "neighbours": "3 Si at 1.72 to 1.75 Å", "spin_on_each_atom": {"HSE06": 0.021, "DD-PBE0": 0.021, "r²SCAN": 0.024, "PBEsol": 0.026}, "spin_in_its_sphere_in_HSE06": {"s": 0.002, "p": 0.014}, "isotropic_a_MHz": {"HSE06": 5.19, "DD-PBE0": 5.18, "r²SCAN": 6.05, "PBEsol": 5.01}, "core's_part_of_a_in_HSE06_MHz": -1.01, "axial_b_MHz": {"HSE06": 1.16, "DD-PBE0": 1.15, "r²SCAN": 1.35, "PBEsol": 1.33}, "principal_values_in_HSE06_MHz": [7.51, 4.07, 3.99], "axis_of_b_in_HSE06": "0.76 0.65 -0.02", "quadrupole_coupling_eQVzz/h_MHz": {"HSE06": -2.28, "DD-PBE0": -2.29, "r²SCAN": -2.19, "PBEsol": -2.09}, "η_in_HSE06": 0.17}, {"nucleus": "²⁹Si", "count": 1, "place_Å": "-1.16 2.92 0.12", "from_the_nearest_atom_with_the_most_spin_Å": 3.14, "neighbours": "4 N at 1.67 to 1.75 Å", "spin_on_each_atom": {"HSE06": 0.012, "DD-PBE0": 0.012, "r²SCAN": 0.011, "PBEsol": 0.013}, "spin_in_its_sphere_in_HSE06": {"p": 0.002, "d": 0.006}, "isotropic_a_MHz": {"HSE06": 3.21, "DD-PBE0": 3.15, "r²SCAN": 3.89, "PBEsol": -0.92}, "axial_b_MHz": {"HSE06": -2.14, "DD-PBE0": -2.14, "r²SCAN": -2.24, "PBEsol": -2.16}, "principal_values_in_HSE06_MHz": [5.56, 5.13, -1.06], "axis_of_b_in_HSE06": "0.96 0.26 0.05"}, {"nucleus": "²⁹Si", "count": 1, "place_Å": "2.53 -1.00 1.62", "from_the_nearest_atom_with_the_most_spin_Å": 3.17, "neighbours": "4 N at 1.65 to 1.75 Å", "spin_on_each_atom": {"HSE06": 0.006, "DD-PBE0": 0.006, "r²SCAN": 0.006, "PBEsol": 0.007}, "spin_in_its_sphere_in_HSE06": {"p": 0.001, "d": 0.003}, "isotropic_a_MHz": {"HSE06": 3.94, "DD-PBE0": 3.93, "r²SCAN": 4.11, "PBEsol": 2.62}, "axial_b_MHz": {"HSE06": -0.63, "DD-PBE0": -0.63, "r²SCAN": -0.67, "PBEsol": -0.73}, "principal_values_in_HSE06_MHz": [4.92, 4.2, 2.68], "axis_of_b_in_HSE06": "-0.34 0.34 0.88"}], "agreement_between_methods": {"about": "Each is against HSE06. The overlap is 1 − Σ|s − s′|/Σ(|s| + |s′|) over all atoms, and is 1 where their spins are the same. The counts and the mean are over the shells above that have a principal value of 5 MHz or more in HSE06, and the mean is of the changes' sizes, in the principal value whose axis lies nearest to that of HSE06's largest. DD-PBE0 has nearly HSE06's share of exact exchange in this host, so their agreement is little test.", "DD-PBE0": {"overlap_of_the_atoms'_spins": 1.0, "shells_with_the_same_sign_of_a": "7 of 7", "same_strongest_shell": true, "mean_change_in_the_largest_principal_value_percent": 1}, "r²SCAN": {"overlap_of_the_atoms'_spins": 0.97, "shells_with_the_same_sign_of_a": "7 of 7", "same_strongest_shell": false, "mean_change_in_the_largest_principal_value_percent": 12}, "PBEsol": {"overlap_of_the_atoms'_spins": 0.93, "shells_with_the_same_sign_of_a": "6 of 7", "same_strongest_shell": false, "mean_change_in_the_largest_principal_value_percent": 24}}, "host_crystal": {"space_group": "P6_3/m", "primitive_cell_Å": ["0.0000 0.0000 -2.9061", "3.8027 -6.5865 0.0000", "-7.6055 0.0000 0.0000"], "supercell_matrix": [[0, 2, 1], [0, 1, -1], [-4, -1, 0]], "nearest_image_Å": 13.2}, "run_times": ["a rough start in PBEsol or PBEsol+U, an HSE06 relaxation, and the couplings in HSE06 and then in the three other methods, in VASP (168 atoms): 3,931 s on 16 vCPUs (AMD EPYC)."]}